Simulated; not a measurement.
{"formula": "K5CuAs2", "space_group": "P6_3/mmc", "property": "orbital make-up of the electronic states", "method": {"name": "r²SCAN+rVV10, with Löwdin's projections of the states", "program": "our DFT code", "known_error": "In our tests on 61 crystals, our DFT code and VASP agreed within 0.05 eV on a centre and 1 point on a share nine times in ten, but another choice of orbitals often changes a share by 10 to 60% of itself, and typically moves a centre by 0.1 eV, or by 0.3 for an early metal's d and 0.7 for a metal's p."}, "notes": ["Our DFT code projects the states on free atoms' orbitals, made orthogonal by Löwdin's method, and our own script averages over energy, so counts and shares are approximate.", "A shell's centre is the mean energy of the middle 80% of its filled states, over all its element's atoms, and its marks are the means around their 10% and 90% points. Its count includes its share of the bonds, so a formally empty shell has one too.", "Energies are from the valence-band top, and states are counted down to −12 eV, or −17 for K 3p, As 4s and As 4p. A shell may have gaps between its marks, so its centre is a mean and needn't be a level. Weight in a distant band can pull a mark far out, and the centre too.", "The shares of the highest filled and the lowest empty state are means over any states that are degenerate with them. Those within 0.3 eV can differ, since a flatter band nearby can outweigh that state."], "caution": "Some of these results are doubtful; see the notes after them.", "values": {"filled_shells": {"K 3p": {"electrons_per_atom": 6.0, "centre_eV": -14.98, "lower_mark_eV": -15.3, "upper_mark_eV": -14.7}, "Cu 3d": {"electrons_per_atom": 9.8, "centre_eV": -2.07, "lower_mark_eV": -2.6, "upper_mark_eV": -1.3}, "As 4s": {"electrons_per_atom": 1.8, "centre_eV": -9.35, "lower_mark_eV": -9.6, "upper_mark_eV": -8.1}, "As 4p": {"electrons_per_atom": 4.7, "centre_eV": -1.09, "lower_mark_eV": -2.8, "upper_mark_eV": -0.1}}, "shares_within_0.3_eV_of_the_valence_band_top_percent": {"As 4p": 75, "Cu 3d": 16, "the rest": 9}, "shares_within_0.3_eV_of_the_conduction_band_bottom_percent": {"As 4s": 20, "As 4p": 8, "Cu 3d": 6, "the rest": 67}, "shares_of_the_highest_filled_state_percent": {"As 4p": 79, "Cu 3d": 15, "the rest": 5}, "shares_of_the_lowest_empty_state_percent": {"As 4s": 22, "Cu 3d": 7, "the rest": 71}}, "structure": {"cell": {"a": 5.686, "c": 18.625}, "sites": [["K", "2c", "1/3", "2/3", 0.25], ["K", "4e", 0, 0, 0.1472], ["K", "4f", "1/3", "2/3", 0.05], ["Cu", "2d", "1/3", "2/3", 0.75], ["As", "4f", "1/3", "2/3", 0.6266]], "relaxed_in": "r²SCAN+rVV10", "starting_structure": "a calculated one from the Materials Project"}, "ground_state": {"method": "r²SCAN+rVV10", "program": "our DFT code", "energy_above_hull_meV_per_atom": 0, "magnetic_order": "none"}, "notes_on_the_results": {"notes": ["The highest energy at which K 3p holds most of the states is −14.71 eV, and the next band begins 5.00 eV above that.", "The rest of the states lies in shells that aren't named, such as most elements' outer s, or in no orbital, as between the atoms. At the conduction-band bottom it is so large that the named shells are a poor description. Most metals' empty p shells aren't projected on, so their neighbours' counts and shares take in part of that weight.", "The remaining notes are on the crystal's structure and ground state.", "At its size, the gap in r²SCAN+rVV10 is typically 20 to 40% too narrow, by our tests, and can be under half the real one."]}, "run_times": {"this_property": ["Our DFT code, r²SCAN+rVV10 single point with density of states (16 atoms, 108 k-points, 363-point k-mesh for the density of states): 27 s on 16 vCPUs (AMD EPYC)."]}}